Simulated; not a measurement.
{"formula": "Cr2TiTe4", "space_group": "C2/m", "property": "surface energy and work function", "of": {"face": "(1 0 0)", "termination": "half a plane of Ti, with Te at 1.56 Å beneath it as cut"}, "method": {"name": "r²SCAN+rVV10 on a slab", "program": "dft", "known_error": "In our r²SCAN tests on four faces of Fe and Ni, work functions were 0.25 to 1.0 eV too low, and Fe's mean surface energy matched measurement; other magnets' are untested."}, "notes": ["The slab was started in the crystal's magnetic order, and no other was tried at the face.", "The surface stress is rough: in our test on one face of a metal, it went from 0.8 to 1.9 N/m with the mesh and the thickness.", "The moments are sizes, for each element's outermost atoms, however deep those lie. Each is within a sphere whose radius is about 0.4 of its atom's shortest bond, so a change in that bond at the face changes the value by that alone.", "The cut leaves half of one plane on each side, and a face that ends in a whole plane can have very different values.", "The cut breaks 10.9 Ti–Te (2.79 to 2.83 Å) and 3.6 Cr–Ti (3.28 Å) bonds per nm², for the two new faces together.", "The slab is bare and stoichiometric. A learned potential (PET-OMat) chose its cut and starting positions, from which r²SCAN+rVV10 relaxed it. A reconstruction may have been missed, and no other thickness was tried.", "The values leave out spin–orbit coupling.", "The remaining notes are on the crystal's structure and ground state.", "r²SCAN+rVV10 can give a metal moments that are too large, or that the real one lacks, and can choose the wrong order."], "structure": {"cell": {"a": 14.369, "b": 3.937, "c": 7.02, "beta": 118.48}, "sites": [["Cr", "4i", 0.2594, 0, 0.2761], ["Ti", "2a", 0, 0, 0], ["Te", "4i", 0.1235, 0, 0.45], ["Te", "4i", 0.3667, 0, 0.0315]], "relaxed_in": "r²SCAN+rVV10", "starting_structure": "a calculated one from the Materials Project", "slab": {"atoms": 28, "thickness_A": 12.6, "surface_cell": {"a": 7.02, "b": 7.87, "gamma": 90.0}}}, "values": {"surface_energy_J_per_m2": 0.89, "work_function_eV": 3.09, "tensile_surface_stress_averaged_over_directions_N_per_m": 0.0, "outer_atoms_move_out_from_slab_middle_A": {"Ti": -0.28}, "moment_within_spheres_of_topmost_atoms_μB": {"Ti": 1.45, "Cr": 3.33}, "their_moment_within_spheres_in_the_crystal_μB": {"Ti": 1.17, "Cr": 3.38}}, "ground_state": {"method": "r²SCAN+rVV10", "program": "dft", "energy_above_hull_meV_per_atom": 0, "magnetic_order": "ferromagnetic"}, "notes_on_the_results": {"notes": ["The slab has a gap of 0.11 eV, at whose middle the Fermi level is taken.", "Another cut of this face gives 0.82 J/m², as the mean of its two sides.", "The remaining notes are on the crystal's structure and ground state.", "An estimate puts this formula's other structure higher. It rests on a stored DFT result in the DFT code's r²SCAN, shifted by a fit to the scale of the DFT code's r²SCAN+rVV10. Only the shift depends on a structure that a learned potential relaxed."]}, "run_times": {"this_property": ["The learned potential PET-OMat, first guess at the structure, which DFT may not use (7 atoms): 8 s on 4 vCPUs (Intel Xeon).", "The learned potential PET-OMat, screening and relaxations of candidate slabs, 3 runs (at most 96 atoms): from 35 s (1 face) to 3.4 min (15 faces) on 16 vCPUs, summing to 4.6 min.", "r²SCAN+rVV10 relaxation in a fixed cell, 5 runs (spin-polarised, cell with vacuum): from 38 s (14 atoms, 50 k-points, 4 steps) to 3.3 min (28 atoms, 25 k-points, 5 steps) on 16 vCPUs (AMD EPYC), summing to 9.6 min.", "r²SCAN+rVV10 single point, 10 runs (spin-polarised): from 62 s (14 atoms, 112 k-points, cell with vacuum) to 3.2 min (28 atoms, 56 k-points, cell with vacuum) on 16 vCPUs (AMD EPYC), summing to 17 min.", "r²SCAN+rVV10 single point with band energies (28 atoms, 56 k-points, bands at 16 k-points, spin-polarised, cell with vacuum): 2.0 min on 16 vCPUs (AMD EPYC).", "Together these used 8.8 vCPU-hours.", "These runs were for 5 cuts of its faces together."]}}